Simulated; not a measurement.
{"property": "XPS core-level shifts at a defect", "host": "4H-SiC", "formula": "SiC", "space_group": "P6_3mc", "defect": "Sc on a site of Si next to vanadium (V, which isn't a vacancy) on a site of Si", "symbol": "Sc_Si–V_Si(0)", "charge": 0, "series": ["Core-level shifts of Sc in 4H-SiC", "Core-level shifts of V in 4H-SiC", "Core-level shifts of the host's atoms around a guest on a site of Si next to vanadium (V, which isn't a vacancy) on a site of Si in 4H-SiC"], "method": "Every value is calculated by DFT, and not measured, in the plane-wave PAW program VASP 6.6.1. The cell has 160 sites, on a lattice from r²SCAN in our DFT code, with one mean-value k-point, a cutoff of 410 eV and the PAW files C, Sc_sv, Si_GW and V_sv. The start is the lowest state of this charge in an earlier search of many sites, shapes and spins, in r²SCAN and HSE06. Its relaxation is in the meta-GGA r²SCAN, as a closed shell. That state's bonds, charges and core levels are used to choose at most three atoms, within 5.5 Å of the defect. On that structure, r²SCAN, the screened hybrid HSE06 and the GGA PBEsol give each one's binding energy as the difference of two total energies (ΔSCF), without and with a whole core hole. Its electron leaves the cell, the valence electrons relax, and the atoms and the other core electrons are held. The hole has no spin, and there is no spin–orbit coupling. Such an energy holds a constant of the PAW file, so only its shift is given, from a reference in the same supercell. Our own code aligns each cell with the perfect one by its far atoms' core levels, and takes out the potential of a charged defect's images, as Kumagai and Oba's point charges (Phys. Rev. B 89, 195205) in the crystal's calculated static permittivity. Bader charges are from critic2, with the smooth valence density summed in the whole density's basins, so they can differ from all-electron ones. The warm-ups start from neutral atoms' density, which in a charged cell draws a harmless warning from VASP's mixer (BRMIX).", "definitions": "A positive shift is to a higher binding energy. It's that between two peaks of one sample, with one Fermi level, in the limit of few defects. A defect that moves the Fermi level also moves all the peaks together, which isn't counted. A charged defect's own potential is counted, with no screening by free carriers or by a nearby defect of the other sign. The initial-state part is from the Kohn–Sham core level in the ground state, and the screening part is the rest, which is negative where the electrons screen the hole better than at the reference. The final state is the one that an SCF with a closed shell reached, and there are no satellites, widths or intensities. Few atoms lie beside a dilute defect, so a shift doesn't show that its peak could be seen. A small v is a vacancy.", "lab_check": "This method missed its lab check, whose mark was a mean miss of 25%. On 36 shifts of a host's atom with one or two known bonds changed, r²SCAN's mean miss was 0.63 eV, or 56% of the measured shifts' mean size (59% in HSE06 and 52% in PBEsol). Of the 34 that were measured at 0.3 eV or more, it gave 33 the right sign and 1 almost no shift, but it gave the smaller shift of Si–H in silicon the wrong sign. All are lines of O, C, Si, Ge or As, so no metal's line was checked, and none was measured at a lone defect in a bulk crystal. They are of the same bond at a surface, at an interface or in a film, where its strain, screening and charge differ. Our shift was too large in 13 of the 14 where our defect was charged (mostly O–H), and too small in 15 of the 22 where it was neutral. On 6 shifts between two forms of a guest, mostly in heavily doped or implanted samples, r²SCAN's mean miss was 2.55 eV (89%), with every sign right. Most of that miss is from two shifts in SiO₂ between forms of opposite charge, which it made about 2.5 times too large.", "known_error": "In our tests in r²SCAN, a cell about twice as large moved 35 shifts at 16 charged defects by a mean 0.02 eV (1.5% of their mean size) and at most 0.08, and 12 shifts at 6 neutral ones by a mean 0.04 eV (6%) and at most 0.15, at a deep defect in silicon. A cutoff of 600 eV with harder PAW files for the light elements moved 20 shifts by a mean 0.01 eV (0.7%). Like atoms' core levels in the perfect cells differ by up to 0.04 eV, and mostly by under 0.01, so a shift of under 0.1 eV means little. Searching 61 defects again, with three times the random moves, found a lower state at 7 of their 183 stable charges (4%).", "lines": [{"line": "Sc 2p", "atom": "Sc1", "which": "the defect's own Sc", "neighbours_in_r²SCAN": "4 C at 2.10 to 2.15 Å", "Bader_charge_in_r²SCAN_e": 1.71, "against": "the line of Sc_Si(-1) in the same crystal", "shift_eV": {"r²SCAN": 0.66, "HSE06": 0.67, "PBEsol": 0.64}, "agreement_between_methods": "The three methods agree on the sign. They span 0.03 eV, or 5% of their mean size.", "parts_in_r²SCAN_eV": {"initial_state": 0.71, "screening": -0.05}, "alignment_and_images_included_in_r²SCAN_eV": 0.34, "reference_sites_in_r²SCAN": [{"neighbours": "4 C at 2.11 to 2.14 Å", "Bader_charge_e": 1.7}]}, {"line": "V 2p", "atom": "V2", "which": "the defect's own V", "neighbours_in_r²SCAN": "4 C at 1.83 to 1.96 Å", "Bader_charge_in_r²SCAN_e": 1.58, "against": "the line of V_Si(+1) in the same crystal", "note": "With the hole in the reference the lowest empty level lies only 0.17 eV in PBEsol above the highest filled one, at this k-point. So some charge may have fallen towards that hole, or another final state may lie close by, and this shift is less sure.", "shift_eV": {"r²SCAN": -0.71, "HSE06": -0.71, "PBEsol": -0.68}, "agreement_between_methods": "The three methods agree on the sign. They span 0.03 eV, or 4% of their mean size.", "parts_in_r²SCAN_eV": {"initial_state": -0.74, "screening": 0.03}, "alignment_and_images_included_in_r²SCAN_eV": -0.34, "reference_sites_in_r²SCAN": [{"neighbours": "4 C at 1.91 to 1.92 Å", "Bader_charge_e": 1.62}]}, {"line": "C 1s", "atom": "C3", "which": "the C whose bonds the defect changes most, or one of several such, which is on or near a site of its own, 1.8 Å from the nearest part of the defect", "neighbours_in_r²SCAN": "1 V at 1.83 Å, 2 Si at 1.87 Å and 1 Sc at 2.15 Å", "Bader_charge_in_r²SCAN_e": -2.1, "against": "the line of C on the same kind of site in the perfect crystal", "shift_eV": {"r²SCAN": -0.45, "HSE06": -0.38, "PBEsol": -0.4}, "shift_from_the_mean_line_of_all_its_sites_eV": {"r²SCAN": -0.47, "HSE06": -0.4, "PBEsol": -0.43}, "agreement_between_methods": "The three methods agree on the sign. They span 0.07 eV, or 17% of their mean size.", "parts_in_r²SCAN_eV": {"initial_state": -0.04, "screening": -0.41}, "alignment_and_images_included_in_r²SCAN_eV": 0.0, "reference_sites_in_r²SCAN": [{"is_this_atom's": true, "share": 0.5, "neighbours": "4 Si at 1.88 to 1.90 Å", "Bader_charge_e": -2.73, "shift_from_the_mean_eV": -0.03}, {"share": 0.5, "neighbours": "4 Si at 1.89 Å", "Bader_charge_e": -2.73, "shift_from_the_mean_eV": 0.03}]}], "structure_in_r²SCAN": {"shape": "One Sc lies on a 4-fold site of Si, with 4 C at 2.10 to 2.15 Å. One V lies on a 4-fold site of Si, with 4 C at 1.83 to 1.96 Å. Those two atoms are 3.07 Å apart. The site of Si that holds Sc is of kind 1 of 2, which has 4 C at 1.88 to 1.89 Å in the perfect crystal. The site of Si that holds V is of kind 2 of 2, which has 4 C at 1.89 to 1.90 Å in the perfect crystal.", "largest_force_eV_per_Å": 0.02, "triplet_above_the_closed_shell_at_this_structure_and_k_point_eV": 1.76, "nearest_and_most_shifted_atoms": {"columns": "atom, x, y and z (Å from the defect's middle), Bader charge (e), and initial-state shift (eV; C 1s, Sc 2p, Si 2p and V 2p) from its own site in the perfect crystal, or for one of the defect's own atoms from its reference", "rows": ["Sc1 0.790 -0.456 1.236 +1.71 +0.71", "V2 -0.790 0.456 -1.236 +1.58 -0.74", "C3 -0.982 0.563 0.581 -2.10 -0.04", "C4 -0.739 2.276 -1.842 -2.37 +0.23", "C5 -2.344 -0.500 -1.841 -2.37 +0.23", "C6 0.848 -0.490 -1.754 -2.38 +0.34", "C7 0.814 -2.471 0.645 -2.63 -0.91", "C8 2.554 0.530 0.646 -2.63 -0.92", "C9 0.806 -0.464 3.380 -2.64 -0.89", "Si10 0.813 -2.313 -1.173 +2.74 -0.09", "Si11 2.416 0.451 -1.172 +2.74 -0.09", "Si12 -2.282 -0.470 -3.731 +2.74 +0.18", "Si13 -0.736 2.208 -3.733 +2.74 +0.18", "Si14 -2.294 3.110 -1.167 +2.72 +0.18", "Si15 -3.846 0.432 -1.169 +2.73 +0.18", "Si16 0.807 -0.464 -3.684 +2.71 +0.28", "Si17 2.355 -3.163 1.336 +2.75 -0.20"]}, "references": {"Sc_Si(-1)": "One Sc lies on a 4-fold site of Si, with 4 C at 2.11 to 2.14 Å. The site of Si that holds Sc is of kind 1 of 2, which has 4 C at 1.88 to 1.89 Å in the perfect crystal.", "V_Si(+1)": "One V lies on a 4-fold site of Si, with 4 C at 1.91 to 1.92 Å. The site of Si that holds V is of kind 2 of 2, which has 4 C at 1.89 to 1.90 Å in the perfect crystal."}, "primitive_cell_Å": ["3.0779 0.0000 0.0000", "-1.5390 2.6655 0.0000", "0.0000 0.0000 10.0772"], "supercell_matrix": [[0, 4, 0], [2, -1, -1], [-5, -2, 0]], "nearest_image_Å": 12.3}, "run_times": ["r²SCAN relaxation in VASP, with core levels and a triplet's single point, 3 runs (160 atoms): 446 to 1,045 s each on 16 vCPUs (AMD EPYC, Intel Xeon).", "r²SCAN relaxation of the perfect cell in VASP, with core levels and Bader charges (160 atoms): 369 s on 16 vCPUs (AMD EPYC).", "r²SCAN single point in VASP, and its Bader charges in critic2, 4 runs (160 atoms): 160 to 244 s each on 16 vCPUs (AMD EPYC, Intel Xeon).", "r²SCAN single points without a core hole and with each, in VASP, from a semilocal warm-up, 4 runs (160 atoms): 575 to 1,353 s each on 16 vCPUs (AMD EPYC, Intel Xeon).", "HSE06 single point without a core hole, in VASP, from a semilocal warm-up, 4 runs (160 atoms): 411 to 651 s each on 16 vCPUs (AMD EPYC, Intel Xeon).", "HSE06 single point with a core hole, in VASP, from a semilocal warm-up, 7 runs (160 atoms): 465 to 5,241 s each on 16 vCPUs (AMD EPYC, Intel Xeon).", "PBEsol single points without a core hole and with each, in VASP, from a semilocal warm-up, 4 runs (160 atoms): 249 to 1,047 s each on 16 vCPUs (AMD EPYC).", "PBEsol single point without a core hole, in VASP, from a semilocal warm-up (160 atoms): 72 s on 16 vCPUs (AMD EPYC)."]}